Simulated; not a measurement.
{"material": "amorphous Si₄₈Al₃₂Y₂₀ oxide", "family": "silicate glasses and oxynitrides", "design": {"base": "Si", "second": "Al", "second_percent": 32, "third": "Y", "third_percent": 20, "fourth": null, "fourth_percent": 0, "nitrogen": 0}, "nominal_atomic_percent": {"Al": 11.68, "O": 63.5, "Si": 17.52, "Y": 7.3}, "method": "One cell of this glass, which learned potentials quenched from the melt and DFT then relaxed. One cell's values scatter about the glass's. Springs kept the hot anions from pairing. So fast a quench leaves more disorder than a real glass has, and the composition may really crystallise or unmix. VASP then calculated the cells in r²SCAN+rVV10 at one k-point, without spin. A cell counts as relaxed if no force is over 0.15 eV/Å. A learned potential proposes how the ions follow a strain or a field, and directions in which it slides are pinned. That can leave one cell's modulus a fifth too high. The moduli are Voigt's averages, an upper bound. Neighbours are counted within 1.32 times the cation's usual distance to its three nearest anions, and their means are over the cations. The mean bond length averages each kind of bond's median. The formation energy is from the elements' crystals and molecules, whose runs had their own cutoff and k-meshes, with no correction. The electrons' responses are plain r²SCAN's. The spectrum is of independent electrons on a finer mesh, with the empty bands raised by HSE06's shift. Tauc's line is fitted where α is 30,000 to 200,000 per cm, and no gap is given where it ends well below the cells' lowest transitions. The index is at 633 nm, from ε∞ in a finite field, with that spectrum's dispersion.", "check_against_measurements": {"summary": "Against measurements on dense films and bulk glasses of oxides and oxynitrides, this method's mean error, and its root-mean-square error in a change, were: density 1% low and 5% (45 cases); Young's modulus 18% low and 21% (29 cases); index 1% high and 3% (34 cases); dielectric constant κ 3% low and 37% (76 cases); Tauc gap 13% low and 23% (31 cases, and 1 with no value). Over amorphous materials of all sorts, they were 1% high and 2% for 50 bond lengths, and 1% high and 13% for 53 coordination numbers. No formation energy or thermal conductivity was compared.", "properties": {"density": {"bar": "met", "least_change_taken_as_resolved": "12%"}, "Young's modulus": {"bar": "missed, with an error in a change of 21% (23% among films), against a bar of 11% and 64% for predicting no change", "least_change_taken_as_resolved": "26%"}, "refractive index": {"bar": "missed, with an error in a change of 4.1% among films, against a bar of 3.5% and 19% for predicting no change", "least_change_taken_as_resolved": "7%"}, "dielectric constant κ": {"bar": "missed, with an error in a change of 37% (45% among films), against a bar of 15% and 90% for predicting no change", "least_change_taken_as_resolved": "45%"}, "Tauc gap": {"bar": "missed, with an error in a change of 23%, against a bar of 9% and 39% for predicting no change", "least_change_taken_as_resolved": "26%"}, "mean bond length": {"bar": "missed, with an error in a change of 2.7% among films, against a bar of 2% and 22% for predicting no change", "least_change_taken_as_resolved": "4%"}, "mean coordination number": {"bar": "missed, with an error in a change of 13% (15% among films), against a bar of 10% and 69% for predicting no change", "least_change_taken_as_resolved": "17%"}}}, "atoms_in_the_cell": {"Al": 11, "O": 61, "Si": 17, "Y": 7}, "density_g_per_cm3": 2.987, "youngs_modulus_gpa": 82.674, "mean_coordination": 4.486, "mean_bond_length_angstrom": 1.849, "formation_energy_ev_per_atom": -3.2, "static_dielectric_constant": 6.794, "refractive_index": 1.606, "tauc_gap_ev": 6.41, "bulk_modulus_gpa": 54.392, "shear_modulus_gpa": 33.158, "electronic_dielectric_constant": 2.54, "hse06_gap_between_levels_at_gamma_ev": 5.229, "failures": [], "structure_from_the_learned_potential": {"cubic_cell_side_angstrom": 10.991, "positions_angstrom": {"Al": [[5.786, 0.798, 3.648], [0.157, 8.342, 1.871], [7.586, 4.804, 3.6], [3.702, 7.715, 8.906], [9.221, 7.367, 4.111], [9.586, 2.588, 8.673], [9.964, 4.235, 4.948], [1.115, 3.063, 2.735], [6.941, 10.362, 10.515], [6.436, 8.424, 8.058], [4.932, 1.314, 8.969]], "O": [[5.79, 2.775, 9.324], [7.738, 7.705, 7.207], [0.679, 2.087, 1.359], [3.556, 1.533, 0.428], [1.484, 8.034, 0.75], [3.503, 4.451, 8.057], [9.861, 8.221, 5.516], [4.024, 6.644, 2.077], [10.942, 4.354, 3.306], [6.901, 5.104, 10.183], [3.515, 9.788, 0.857], [8.554, 1.26, 8.085], [10.474, 2.768, 5.764], [8.607, 3.265, 4.04], [0.973, 0.539, 6.083], [1.593, 2.217, 4.141], [10.075, 0.845, 3.736], [5.18, 0.515, 2.049], [5.354, 0.441, 7.575], [10.078, 7.035, 7.982], [5.202, 2.461, 3.812], [7.314, 9.871, 8.842], [5.317, 8.987, 6.676], [8.836, 5.716, 4.455], [5.44, 7.84, 9.376], [7.416, 10.527, 6.357], [4.713, 7.248, 4.685], [2.425, 4.019, 2.094], [8.087, 7.07, 0.463], [0.568, 9.607, 2.955], [6.923, 9.198, 0.819], [5.31, 0.096, 10.348], [2.024, 4.131, 10.301], [3.336, 1.896, 8.52], [8.929, 1.974, 1.832], [10.765, 5.362, 6.045], [7.47, 0.854, 3.698], [3.664, 7.231, 7.245], [4.789, 4.513, 0.352], [1.903, 2.986, 6.601], [0.122, 1.959, 8.931], [2.743, 8.912, 5.426], [6.269, 5.832, 2.79], [4.534, 3.014, 6.246], [8.065, 0.595, 10.925], [8.855, 3.029, 10.343], [2.702, 8.991, 9.517], [6.537, 4.405, 5.015], [5.133, 10.848, 4.909], [10.952, 5.499, 0.821], [9.724, 4.448, 8.406], [9.707, 9.069, 1.08], [10.547, 6.95, 2.86], [6.662, 2.856, 0.759], [1.147, 10.615, 0.054], [1.128, 5.626, 8.34], [8.158, 8.174, 2.993], [8.695, 4.953, 1.954], [4.184, 4.749, 4.043], [3.167, 6.329, 9.86], [9.557, 9.678, 7.583]], "Si": [[4.346, 0.166, 0.739], [8.769, 1.733, 3.5], [6.007, 3.799, 10.508], [8.24, 8.402, 1.398], [5.137, 3.685, 4.911], [10.219, 5.386, 2.262], [2.438, 5.068, 9.066], [8.308, 10.74, 7.708], [8.104, 2.105, 0.458], [9.283, 8.129, 7.071], [5.78, 10.583, 6.316], [4.782, 6.179, 3.453], [2.161, 9.37, 10.978], [3.988, 8.066, 5.914], [10.691, 5.535, 7.601], [0.935, 2.074, 5.637], [3.31, 3.021, 7.315]], "Y": [[9.067, 5.292, 10.491], [1.598, 1.902, 10.299], [2.277, 5.762, 0.877], [0.788, 9.759, 5.105], [10.615, 0.256, 1.7], [5.855, 6.655, 0.472], [4.263, 3.022, 1.914]]}}, "structure_relaxed_by_dft": {"cubic_cell_side_angstrom": 10.967, "positions_angstrom": {"Al": [[5.778, 0.79, 3.632], [0.151, 8.318, 1.855], [7.574, 4.79, 3.588], [3.687, 7.708, 8.877], [9.197, 7.359, 4.104], [9.552, 2.6, 8.65], [9.948, 4.228, 4.943], [1.117, 3.054, 2.736], [6.912, 10.33, 10.488], [6.422, 8.395, 8.039], [4.914, 1.301, 8.948]], "O": [[5.775, 2.755, 9.305], [7.728, 7.685, 7.186], [0.676, 2.083, 1.358], [3.538, 1.532, 0.429], [1.47, 8.011, 0.73], [3.527, 4.443, 8.056], [9.847, 8.207, 5.502], [4.024, 6.636, 2.061], [10.919, 4.336, 3.308], [6.886, 5.097, 10.155], [3.485, 9.764, 0.85], [8.529, 1.267, 8.073], [10.447, 2.764, 5.772], [8.592, 3.253, 4.045], [0.996, 0.547, 6.116], [1.589, 2.205, 4.144], [10.069, 0.834, 3.743], [5.171, 0.507, 2.038], [5.339, 0.431, 7.557], [10.075, 7.029, 7.974], [5.21, 2.456, 3.8], [7.295, 9.843, 8.82], [5.31, 8.96, 6.657], [8.828, 5.703, 4.439], [5.422, 7.83, 9.359], [7.403, 10.508, 6.336], [4.719, 7.241, 4.666], [2.428, 4.014, 2.112], [8.071, 7.046, 0.458], [0.573, 9.582, 2.939], [6.884, 9.162, 0.811], [5.286, 0.088, 10.32], [2.031, 4.113, 10.284], [3.321, 1.883, 8.499], [8.909, 1.971, 1.84], [10.761, 5.359, 6.027], [7.46, 0.837, 3.698], [3.657, 7.203, 7.222], [4.761, 4.505, 0.34], [1.905, 3.017, 6.587], [0.122, 1.993, 8.894], [2.74, 8.899, 5.404], [6.262, 5.806, 2.777], [4.534, 2.999, 6.234], [8.03, 0.586, 10.914], [8.832, 3.021, 10.324], [2.686, 8.987, 9.468], [6.535, 4.4, 5.011], [5.112, 10.823, 4.889], [10.931, 5.476, 0.826], [9.692, 4.448, 8.381], [9.676, 9.051, 1.075], [10.514, 6.936, 2.851], [6.637, 2.856, 0.763], [1.121, 10.595, 0.037], [1.139, 5.609, 8.326], [8.127, 8.159, 2.992], [8.669, 4.926, 1.953], [4.181, 4.742, 4.041], [3.166, 6.329, 9.846], [9.539, 9.661, 7.579]], "Si": [[4.327, 0.16, 0.736], [8.758, 1.721, 3.51], [5.985, 3.796, 10.477], [8.211, 8.38, 1.392], [5.137, 3.677, 4.904], [10.19, 5.369, 2.267], [2.451, 5.059, 9.058], [8.288, 10.72, 7.696], [8.081, 2.099, 0.467], [9.275, 8.115, 7.059], [5.765, 10.556, 6.294], [4.78, 6.168, 3.439], [2.135, 9.347, 10.933], [3.983, 8.047, 5.896], [10.679, 5.525, 7.587], [0.939, 2.076, 5.647], [3.312, 3.019, 7.305]], "Y": [[9.053, 5.281, 10.473], [1.583, 1.891, 10.267], [2.274, 5.747, 0.888], [0.796, 9.768, 5.094], [10.594, 0.249, 1.694], [5.822, 6.657, 0.448], [4.266, 3.014, 1.907]]}}, "run_times": ["melt and quench on the learned potential PET-MAD-S 1.6 (with VASP's single points, to correct its pressure), 6 runs (96 to 104 atoms): 6,564 to 12,192 s each on 4 vCPUs (AMD EPYC).", "r²SCAN+rVV10 relaxation in VASP, 6 runs (96 to 104 atoms): 271 to 1,987 s each on 16 vCPUs (AMD EPYC, Intel Xeon).", "r²SCAN response to a field in VASP, 4 runs (96 to 101 atoms): 727 to 1,194 s each on 16 vCPUs (AMD EPYC, Intel Xeon).", "r²SCAN+rVV10 force constants in VASP, 4 runs (96 to 101 atoms): 433 to 777 s each on 16 vCPUs (AMD EPYC, Intel Xeon).", "r²SCAN+rVV10 elastic constants in VASP, 6 runs (96 to 104 atoms): 710 to 989 s each on 16 vCPUs (AMD EPYC, Intel Xeon).", "HSE06 levels in VASP, 4 runs (96 to 101 atoms): 114 to 205 s each on 16 vCPUs (AMD EPYC, Intel Xeon).", "r²SCAN optical spectrum in VASP, 4 runs (96 to 101 atoms): 350 to 706 s each on 16 vCPUs (AMD EPYC, Intel Xeon)."]}